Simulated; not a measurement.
{"formula": "RbBrCl", "space_group": "I4/mmm", "property": "relaxed structure and formation energy", "method": {"name": "r²SCAN+rVV10", "program": "dft"}, "notes": ["The hull is built from a list of measured and predicted phases of these elements, in the same method. Most of those were relaxed by a learned potential and then loosely by DFT, which in a few left the potential's cell as it was.", "The formation energy is relative to bcc Rb, solid Br₂ and Cl₂ molecules.", "The gap of a halide in r²SCAN+rVV10 is typically 25 to 35% too narrow, by our tests."], "values": {"formation_energy_eV_per_atom": -1.533, "energy_above_hull_meV_per_atom": 21, "cohesive_energy_eV_per_atom": 2.74, "band_gap_eV": 2.66, "gap_is_direct": true, "least_direct_gap_eV": 2.66, "density_g_per_cm3": 3.15, "volume_Å3_per_atom": 35.32, "magnetic_order": "none", "dimensions_of_bonding": 3, "is_polar": false, "nearest_neighbours_Å": {"Br–Br": 2.44, "Br–Cl": 2.82, "Rb–Cl": 3.24}, "neighbours": {"Rb": "5 Cl (4 at 3.24 and 1 at 3.27 Å) and 4 Br at 3.79 Å", "Br": "1 Br at 2.44 Å, 1 Cl at 2.82 Å (Br–Br–Cl 180°) and 4 Rb at 3.79 Å", "Cl": "1 Br at 2.82 Å and 5 Rb (4 at 3.24 and 1 at 3.27 Å)"}, "lowest_mixture_of_other_formulas": [{"formula": "RbBr2Cl", "space_group": "Pnma", "share_of_atoms": 0.667, "formation_energy_eV_per_atom": -1.19, "structure_is_from": "our own calculations"}, {"formula": "RbCl", "space_group": "Pm-3m", "share_of_atoms": 0.333, "formation_energy_eV_per_atom": -2.282, "structure_is_from": "the Materials Project"}], "energy_above_that_mixture_meV_per_atom": 21}, "structure": {"cell": {"a": 4.467, "c": 21.244}, "sites": [["Rb", "4e", 0, 0, 0.1557], ["Br", "4e", 0, 0, 0.4426], ["Cl", "4e", 0, 0, 0.3097]], "relaxed_in": "r²SCAN+rVV10", "before_relaxation": {"source": "a calculated one from the Alexandria database", "space_group": "C2/m", "cell": {"a": 21.785, "b": 4.656, "c": 4.726, "beta": 92.72}, "sites": [["Rb", "4i", 0.1625, 0, 0.2317], ["Br", "4i", 0.4458, 0, 0.4224], ["Cl", "4i", 0.317, 0, 0.2582]]}}, "notes_on_the_results": {"notes": ["DFT reaches this structure both by itself and after a learned potential has taken the relaxation's first steps. No distortion of lower symmetry was looked for, except any that an order of spins or orbitals brings, so the crystal may be unstable against one.", "The crystal's relaxation began in space group C2/m with 6 atoms in the primitive cell, and ended within 0.03 Å of the higher symmetry of space group I4/mmm.", "The RbCl in the mixture lies 5 meV per atom below its usual form, which is in space group Fm-3m (COD 9009736).", "Another structure of this formula, one from Alexandria in space group C2/m, lies 1 meV per atom above the crystal, which counts as a tie, and has nearly the same volume.", "No moments survive from a start with parallel spins.", "The band gap is direct, at the zone-boundary point k = (0, 0, 1). The valence bands are as high at a point near k = (0.2, 0, 1), to within 0.01 eV. Here k is in the reciprocal axes of the conventional cell."], "on_the_method": {"known_error": "On compounds with a large volume per atom in our tests, it missed measured formation enthalpies by 0.06 eV per atom and volumes by 1.7% on average. Its competing phases and elements may have used any of our builds. Put on one zero, their energies agreed within 0.13 meV per atom in nine of ten, but about one magnetic run in fifty ended in another state."}}, "run_times": {"relaxation_and_ground_state": ["The learned potential PET-MAD, first guess at the structure, which DFT may not use (6 atoms): 12 s on 4 vCPUs (Intel Xeon).", "r²SCAN+rVV10 single point, 2 runs (6 atoms, spin-polarised): 8 s (45 k-points) and 9 s (40 k-points) on 4 vCPUs (Intel Xeon).", "r²SCAN+rVV10 relaxation, 4 runs (6 atoms): from 8 s (30 k-points, 2 steps) to 18 s (40 k-points, 8 steps) on 4 vCPUs (Intel Xeon), summing to 60 s.", "r²SCAN+rVV10 relaxation (6 atoms, 200 k-points, 2 steps): 7 s on 16 vCPUs (Intel Xeon).", "r²SCAN+rVV10 single point with band energies, 2 runs (6 atoms, 48 k-points): 8 s (bands at 25 k-points) and 16 s (bands at 105 k-points) on 4 vCPUs (Intel Xeon).", "Together these used 9.4 vCPU-minutes."]}}